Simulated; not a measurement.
{"formula": "CsCd(NO2)3", "space_group": "R3", "property": "Seebeck coefficient against doping and temperature", "of": {"carriers": "holes"}, "method": {"name": "Boltzmann equation at a constant relaxation time, on r²SCAN's bands with spin–orbit coupling", "program": "The DFT code and BoltzTraP2 26.3.1", "known_error": "In our only tests with gaps over 1 eV in r²SCAN, on three oxides and TiCoSb, whose gaps reach 2.2 eV, it fell short of all 14 measured coefficients, typically by a third."}, "notes": ["BoltzTraP2 interpolated the bands from 208 k-points that symmetry leaves distinct, and misses further points near the edges by about 1 meV.", "Each mass is that of one parabolic band with as many holes and the same conductivity or Seebeck coefficient.", "The values without an axis are for grains of all orientations side by side.", "While one sign of carrier conducts, the coefficient depends on how the relaxation time changes with energy, and not on its length. The second set of values has scattering in proportion to the density of states, which in doped crystals missed measurements by more, nearly always falling short, and sometimes had the wrong sign.", "Doping only moves the Fermi level in the static crystal's bands, which is crude at 10²¹ per cm³. Phonon drag and polarons are left out, and whether the crystal can be so doped or so heated isn't calculated.", "The remaining notes are on the crystal's structure and ground state.", "The gap in r²SCAN is typically 20 to 30% too narrow, by our tests."], "caution": "Some of these results are doubtful; see the notes after them.", "values": {"net_doping_per_cm3": [1e+18, 1e+19, 1e+20, 1e+21], "seebeck_coefficient_microvolt_per_K": {"300 K": [717, 518, 320, 124], "600 K": [771, 572, 374, 175], "900 K": [800, 602, 404, 204]}, "seebeck_coefficient_with_scattering_by_density_of_states_microvolt_per_K": {"300 K": [712, 514, 317, 125], "600 K": [772, 573, 375, 177], "900 K": [802, 604, 405, 206]}, "seebeck_coefficient_by_axis_microvolt_per_K": {"a": {"300 K": [717, 518, 320, 123], "600 K": [770, 572, 373, 174], "900 K": [800, 601, 402, 203]}, "c": {"300 K": [717, 519, 320, 124], "600 K": [772, 573, 375, 176], "900 K": [802, 604, 405, 206]}}, "conductivity_over_relaxation_time_1e18_per_ohm_m_s": {"300 K": [0.015, 0.15, 1.5, 15], "600 K": [0.015, 0.15, 1.4, 14], "900 K": [0.014, 0.14, 1.4, 13]}, "conductivity_over_relaxation_time_by_axis_1e18_per_ohm_m_s": {"a": {"300 K": [0.015, 0.15, 1.5, 15], "600 K": [0.014, 0.14, 1.4, 14], "900 K": [0.014, 0.14, 1.4, 13]}, "c": {"300 K": [0.015, 0.15, 1.5, 15], "600 K": [0.015, 0.15, 1.5, 14], "900 K": [0.014, 0.14, 1.4, 14]}}, "fermi_level_below_the_valence_band_top_eV": {"300 K": [-0.16, -0.1, -0.04, 0.04], "600 K": [-0.36, -0.24, -0.12, 0.02], "900 K": [-0.57, -0.4, -0.21, -0.01]}, "conductivity_mass_in_electron_masses": {"300 K": [1.8, 1.8, 1.8, 1.9], "600 K": [1.9, 1.9, 1.9, 2.0], "900 K": [2.0, 2.0, 2.0, 2.1]}, "seebeck_mass_in_electron_masses": {"300 K": [5.6, 5.6, 5.5, 4.7], "600 K": [4.3, 4.3, 4.2, 3.8], "900 K": [3.6, 3.6, 3.6, 3.3]}, "highest_power_factor_over_relaxation_time_1e10_W_per_m_K2_s": {"300 K": 25, "600 K": 43, "900 K": 56}, "doping_at_that_power_factor_per_cm3": {"300 K": 6e+20, "600 K": 1e+21, "900 K": 1e+21}, "seebeck_coefficient_at_that_power_factor_microvolt_per_K": {"300 K": 172, "600 K": 178, "900 K": 204}, "gap_of_these_bands_eV": 2.8}, "structure": {"cell": {"a": 7.731, "c": 9.396}, "sites": [["Cs", "3a", 0, 0, 0], ["Cd", "3a", 0, 0, 0.4632], ["N", "9b", 0.1776, 0.3869, 0.3056], ["O", "9b", 0.0098, 0.2348, 0.2854], ["O", "9b", 0.1042, 0.7253, 0.4077]], "relaxed_in": "r²SCAN", "starting_structure": "a measured one from the Crystallography Open Database"}, "ground_state": {"method": "r²SCAN", "program": "dft", "energy_above_hull_meV_per_atom": 101, "magnetic_order": "none"}, "notes_on_the_results": {"notes": ["The bands have a gap of 2.80 eV, against a gap of 2.81 eV without spin–orbit coupling.", "Within 0.3 eV of their top, the valence bands have maxima at Γ (one valley, shared by 2 bands).", "The highest power factor is sought among the dopings of 10¹⁷ to 10²¹ per cm³ that give the coefficient the carriers' own sign, and leave the Fermi level within 0.5 eV of the gap. At 900 K it is still rising at one of those limits.", "The remaining notes are on the crystal's structure and ground state.", "Learned potentials relaxed some other structures of this formula and put them higher, and DFT didn't calculate them, so one may still be lower."]}, "run_times": {"this_property": ["r²SCAN+SOC single point with band energies, 3 runs (11 atoms, 54 k-points): from 6 s (bands at 26 k-points) to 20 s (bands at 176 k-points) on 16 vCPUs (AMD EPYC), summing to 33 s.", "BoltzTraP2, band interpolation and Boltzmann transport (11 atoms, 12 bands, 208 irreducible k-points): 6 s on 4 vCPUs (Intel Xeon).", "BoltzTraP2, band interpolation and search for valleys (11 atoms, 12 bands, 208 irreducible k-points): 3 s on 4 vCPUs (Intel Xeon).", "Together these used 9.4 vCPU-minutes."]}}